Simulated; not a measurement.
{"formula": "InVO4", "space_group": "Cmcm", "property": "point defect", "of": {"defect": "Sn on In's site"}, "method": {"name": "r²SCAN supercell at one k-point, searched from several starting structures in PBEsol, corrected for its size, and set against HSE06's band edges", "program": "VASP 6.6.1, with our DFT code for the band edges and the permittivity, and pydefect 0.10.1 for the correction", "known_error": "Twenty donors' levels were 0.15 eV from measured ones on average, but the seven deeper than 0.1 eV were 0.4 off and the worst 1.4; formation energies were 0.5 eV off for Schottky and Frenkel pairs, nearly all in halides, and a like calculation of neutral oxygen vacancies was 0.8 eV off."}, "notes": ["Charges from +1 to −1 were calculated, in a supercell of 72 atoms whose images lie 9.6 Å apart. There, at one mean-value k-point, away from Γ, VASP relaxed nine defect structures with PBEsol, and then, with r²SCAN, the best at each charge that the defect held. A relaxation stops, often at its first step in the second functional, once it is predicted to gain under 4 meV more in the first or 8 meV in the second, and that gain is counted. One that runs out of steps may have up to 50 meV left. The size correction (after Kumagai and Oba) uses a static permittivity of 7.9 to 10.8 by axis.", "The remaining notes are on the crystal's structure and ground state.", "In our tests on thirteen oxides of pentavalent V, the gap in r²SCAN was from 13% narrower than the measured one to 30% wider, and more often wider."], "caution": "Some of these results are doubtful; see the notes after them.", "values": {"host_band_gap_eV": 4.71, "stable_charges": [1, 0, -1], "transition_levels": [{"charges": "+1/0", "above_valence_band_eV": 3.81, "below_conduction_band_eV": 0.9}, {"charges": "0/-1", "above_valence_band_eV": 3.91, "below_conduction_band_eV": 0.8}], "formation_energy_with_fermi_level_at_valence_band_top_eV": {"+1": -2.67, "0": 1.14, "-1": 5.04}, "formation_energy_with_fermi_level_in_mid_gap_eV": -0.32, "growth_for_these_energies": {"favours_the_defect": "most", "chemical_potentials_from_elements_at_0_K_eV": {"Sn": -1.71, "In": -1.91}, "in_equilibrium_with": ["solid SnO₂ from the Materials Project", "solid V₉O₁₇", "solid V₆O₁₃ from the Materials Project"]}, "unpaired_electrons": {"+1": 0, "0": 1, "-1": 0}, "capture_of_a_carrier": {"charge_before": 0, "captures": "hole", "zero_phonon_line_eV": 3.81, "relaxation_energy_eV": 0.43, "mean_phonon_energy_meV": 82, "huang_rhys_factor": 5.3, "classical_barrier_to_nonradiative_capture_eV": 6.54, "emission_peak_if_radiative_eV": 3.37, "emission_width_at_300_K_eV": 0.46}}, "structure": {"cell": {"a": 5.745, "b": 8.523, "c": 6.645}, "sites": [["In", "4a", 0, 0, 0], ["V", "4c", 0, 0.3599, 0.25], ["O", "8f", 0, 0.248, 0.0458], ["O", "8g", 0.2431, 0.9752, 0.25]], "relaxed_in": "r²SCAN", "starting_structure": "a measured one from the Crystallography Open Database"}, "ground_state": {"method": "r²SCAN", "program": "our DFT code", "energy_above_hull_meV_per_atom": 0, "magnetic_order": "none"}, "notes_on_the_results": {"notes": ["Aligned by the mean electrostatic potential, HSE06's valence-band top lies 0.67 eV below r²SCAN's, and its conduction-band bottom 0.47 eV above r²SCAN's, whose gap is 3.57 eV with the supercell's settings. Unless it is said below, a deep level stays put while those edges move, so its depth changes by that edge's shift.", "At a charge of +1, it has 6 O at 2.05 to 2.09 Å, where In had 6 O at 2.14 to 2.18 Å. At a charge of 0, with one unpaired electron and 64% of the atoms' spin on four V and one Sn, it has 6 O at 2.08 to 2.14 Å, where In had 6 O at 2.14 to 2.18 Å. At a charge of −1, it has 6 O at 2.29 to 2.33 Å, where In had 6 O at 2.14 to 2.18 Å.", "At a charge of 0 the defect can capture a hole from the valence-band top, which frees 3.81 eV. The atoms then move, by 1.1 amu^½ Å in mass-weighted distance, and give 0.43 eV to phonons, so the emission peaks at 3.37 eV. Of that relaxation, 0.27 eV is the correction for the cell's size, mostly for the ions' polarisation beyond it. The motion and its forces are only those within the cell. By the forces that set off that motion, the phonons' mean energy is 82 meV, and so the Huang–Rhys factor is 5.3. That makes the band 0.44 eV wide at half its height in the cold, and 0.46 eV at 300 K. The two states' parabolas cross 6.5 eV up, which is the classical barrier to capture without light. Any error in HSE06's gap passes into these energies. Stiff modes rule the phonons' mean energy, so the Huang–Rhys factor is a lower bound. The hole is taken from its band's edge, though by this method it first traps itself in this crystal, by 0.33 eV, which would lower the zero-phonon line by as much. In our tests in GaN, this method's emission peaks were 0.15 to 0.9 eV too low.", "O₂ is taken as no richer than at 1000 K and 1 bar, and all else is at 0 K. With the Fermi level less than 2.67 eV above the valence-band top its energy is below zero, so it would form until it had pushed the Fermi level back.", "The charge 0 is stable by only 0.05 eV, which is within this method's error, so it may not be stable at all. Only the nearest neighbours are listed, so longer bonds may be left out. In such a compound of V, HSE06's gap may be too wide as well as too narrow, and the levels' depths err with it. The edges' error also passes into the formation energies of charged states, and of those with a shallow or localised carrier."]}, "run_times": {"this_property": ["Our DFT code, r²SCAN single point (12 atoms, 60 k-points): 9 s on 4 vCPUs (Intel Xeon Platinum 8375C).", "Our DFT code, HSE06 single point with band energies (12 atoms, 45 k-points, bands at 1 k-point): 47 s on 16 vCPUs (Intel Xeon).", "Our DFT code, r²SCAN single point with band energies (12 atoms, 180 k-points, bands at 4 k-points): 18 s on 4 vCPUs (Intel Xeon).", "Our DFT code, r²SCAN DFPT Γ-point phonons, permittivity and Born charges with their ground state (12 atoms, 60 k-points, further k-points of its own for the field's response): 28 s on 16 vCPUs (AMD EPYC).", "pydefect, finite-size charge corrections, 10 runs: 2 to 3 s each on 4 vCPUs (AMD EPYC), summing to 21 s.", "Its runs, timed or not, include those on the perfect crystal, and any on an element, but not those behind its hull of competing phases."]}}